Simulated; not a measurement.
{"formula": "Co4Nb2O9", "space_group": "C2/c", "property": "relaxed structure and ground state", "method": {"name": "PBE+D3", "program": "dft", "in_general": "The crystal is relaxed with density functional theory in a plane-wave PAW code, using PBE+D3, with spin. That is PBE, a GGA functional, with the D3(BJ) correction for dispersion forces. DFT starts from a learned potential's guess (PET-MAD or PET-OMat) where that lies near the starting structure, and from the starting structure too where the guess goes far. A few collinear magnetic orders are tried wherever a moment survives, and the relaxation keeps the starting symmetry unless such an order lowers it. All this is at 0 K, for perfectly ordered crystals, without zero-point energy, spin–orbit coupling or a Hubbard U.", "caveats": ["The ground state's runs didn't search the filling of the open d or f shell, so a state of lower energy, perhaps with a gap, may have been missed."]}, "caution": "Some of these results are doubtful; see the notes after them.", "values": {"volume_Å3_per_atom": 10.79, "density_g_per_cm3": 5.8, "formation_energy_eV_per_atom": -1.575, "band_gap_eV": 0.0, "magnetic_order": "antiferromagnetic", "net_spin_moment_μB_per_formula_unit": 0.0, "largest_atomic_spin_moment_μB": 2.41}, "structure": {"cell": {"a": 8.931, "b": 5.047, "c": 14.369, "beta": 92.33}, "sites": [["Co", "8f", 0.1692, 0.0023, 0.3136], ["Co", "8f", 0.1724, 0.0076, 0.5113], ["Nb", "8f", 0.0118, 0.4961, 0.6451], ["O", "4e", 0, 0.1997, 0.25], ["O", "8f", 0.0061, 0.1703, 0.9184], ["O", "8f", 0.1482, 0.3471, 0.7517], ["O", "8f", 0.1607, 0.3162, 0.4114], ["O", "8f", 0.1717, 0.3397, 0.0842]], "relaxed_in": "PBE+D3", "starting_structure": "a measured one from the Crystallography Open Database", "before_relaxation": {"space_group": "P-3c1", "cell": {"a": 5.174, "c": 14.146}, "sites": [["Co", "4d", "1/3", "2/3", 0.0138], ["Co", "4d", "1/3", "2/3", 0.307], ["Nb", "4c", 0, 0, 0.1422], ["O", "6f", 0.2876, 0, 0.25], ["O", "12g", 0.0235, 0.3414, 0.9153]]}}, "measured": ["Measured at 297 K, in space group P-3c1: a = 5.174 Å and c = 14.146 Å (Acta Crystallographica E, 2006; COD 2208889). The relaxed volume is 1.3% smaller. The relaxed crystal is less symmetric than the measured one: its cell's shape differs by strains of up to 3.3%, and its atoms are displaced by up to 0.12 Å."], "notes_on_the_results": {"notes": ["Relaxed Co₄Nb₂O₉: space group C2/c, 30 atoms in the primitive cell, 10.79 Å³ per atom, 5.80 g/cm³", "The crystal began in space group P-3c1 with 30 atoms in the primitive cell, and lost some of that symmetry.", "Neighbours: Co1 and Co2 have 6 O at 1.98 to 2.31 Å [CoO₆ octahedron, uneven bonds, angles 79 to 102°]. Nb has 6 O at 1.88 to 2.23 Å [NbO₆ octahedron, uneven bonds, angles 74 to 102°]. O1 and O3 have 2 Co at 1.98 to 2.06 Å and 2 Nb at 2.06 to 2.23 Å. O2, O4 and O5 have 1 Nb at 1.88 to 1.96 Å and 3 Co at 2.03 to 2.31 Å. The shortest Co–Co distance is 2.84 Å, Co–Nb 2.89 Å and Nb–Nb 3.03 Å.", "Formation energy: −1.575 eV per atom, from ferromagnetic hcp Co (space group P6_3/mmc), bcc Nb (space group Im-3m) and O₂ molecules.", "D3's coefficients for Co aren't steady in this crystal. As its lengths go from 85% to 102%, their change moves D3's energy by 18.2 meV per atom, by the program s-dftd3. In our tests of HSE06+D3, crystals in which it moved by over 8 meV per atom typically came out 2% larger in volume than in r²SCAN+rVV10, and others 3% smaller. So this cell and its energy may be false.", "Magnetism: antiferromagnetic, with no net moment. Spins are parallel out to 2.97 Å, and opposed in all of the Co2–Co2 pairs at 3.08 Å and in 1/3 of the Co1–Co1 pairs at 3.47 Å. The spins form (100) layers 1.4 to 3.0 Å apart, two up and two down. The moments within atomic spheres, whose radii are about 0.4 of each atom's shortest bond and so grow with it, are Co2 ±2.41, Co1 ±2.34, O3 ±0.12, O5 ±0.12, O4 ±0.15 μB.", "This is the lowest state found from 57 collinear starts. On the structure relaxed from parallel spins, rougher runs with fewer k-points give the states these energies in meV per Co, by the share of Co–Co pairs that are opposed: none at 2.87 Å, 1/3 at 2.97 Å, 2/3 at 3.44 Å and 1/3 at 3.88 Å, −0.6; this order (none at 2.87 Å, 1/3 at 2.97 Å, 1/3 at 3.44 Å and 1/3 at 3.88 Å), −0.2; parallel, 0; none at 2.87 Å, none at 2.97 Å, all at 3.44 Å and none at 3.88 Å, +1.5; all at 2.87 Å, none at 2.97 Å, none at 3.44 Å and all at 3.88 Å, +24. With each relaxed and with the full k-points, this state lies 19.0 meV per Co below parallel spins. The order that is lowest in the list ends 7.9 meV per Co above this one. The list leaves out further states, from +2.7 up.", "This order ends lower than in the list, after a relaxation that strains the crystal by up to 2.7% and shifts atoms by up to 0.11 Å.", "Band gap (PBE+D3): none, or under 0.05 eV, as the valence and conduction bands touch or nearly do. They are at most 0.01 eV apart, and the search goes no further. The density of states at the Fermi level, averaged over about 0.1 eV, is 0.35 per eV per atom."], "on_the_method": {"caveats": ["D3's coefficients for Co aren't steady in this crystal. As its lengths go from 85% to 102%, their change moves D3's energy by 18.2 meV per atom, by the program s-dftd3. In our tests of HSE06+D3, crystals in which it moved by over 8 meV per atom typically came out 2% larger in volume than in r²SCAN+rVV10, and others 3% smaller. So this cell and its energy may be false.", "D3's coefficients change steeply with this crystal's size, which may have given it a false cell, energy, modulus or magnetic order."]}}, "run_times": {"this_calculation": ["The learned potential PET-OMat, first guess at the structure, which DFT may not use (30 atoms): 7 s on 4 vCPUs (Intel Xeon).", "PBE+D3 single point, 10 runs (30 atoms): from 13 s (36 k-points, spin-polarised) to 57 s (72 k-points, spin-polarised, light settings) on 4 vCPUs, summing to 5.8 min.", "PBE+D3 single point, 31 runs (spin-polarised): from 7 s (30 atoms, 50 k-points, light settings) to 2.4 min (60 atoms, 200 k-points) on 16 vCPUs, summing to 18 min.", "PBE+D3 relaxation, 6 runs: from 16 s (30 atoms, 144 k-points, 7 steps) to 5.4 min (60 atoms, 60 k-points, spin-polarised, 9 steps) on 16 vCPUs, summing to 11 min.", "PBE+D3 single point, 3 runs (30 atoms, 72 k-points, spin-polarised, light settings): 89 s to 2.2 min each on 4 vCPUs, summing to 5.2 min.", "PBE+D3 single point, 21 runs (30 atoms, 72 k-points, spin-polarised, light settings): 12 s to 3.2 min each on 16 vCPUs, summing to 24 min.", "PBE+D3 single point with band energies (60 atoms, 200 k-points, bands at 130 k-points, spin-polarised): 2.9 min on 16 vCPUs (AMD EPYC).", "s-dftd3, D3 dispersion energies at several volumes (60 atoms): 1 s on 4 vCPUs (Intel Xeon).", "Together these used 16 vCPU-hours."]}}